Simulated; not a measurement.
{"formula": "LiTl2UCl6", "space_group": "P2_1/c", "property": "orbital make-up of the electronic states", "method": {"name": "r²SCAN+U (U = 1 eV on uranium), with Löwdin's projections of the states", "program": "dft", "known_error": "We haven't tested it with a U on an f shell, and without a U another choice of orbitals often changes a share by 10 to 60% of itself, and typically moves a centre by 0.1 eV, or by 0.3 for an early metal's d and 0.7 for a metal's p."}, "notes": ["The DFT code projects the states on free atoms' orbitals, made orthogonal by Löwdin's method, and our own script averages over energy, so counts and shares are approximate.", "A shell's centre is the mean energy of the middle 80% of its filled states, over all its element's atoms, and its marks are the means around their 10% and 90% points. Its count includes its share of the bonds, so a formally empty shell has one too.", "Energies are from the valence-band top, and states are counted down to −12 eV, or −17 for Tl 6s, Tl 6p, U 6d and Cl 3p. A shell may have gaps between its marks, so its centre is a mean and needn't be a level. Weight in a distant band can pull a mark far out, and the centre too.", "The U lowers the filled states of the shell that it acts on and raises the empty ones, so these figures depend on its size.", "In reality the 5f states of U are much changed by spin–orbit coupling and by correlation, which are left out, so their figures are only a rough guide.", "The shares of the highest filled and the lowest empty state are means over any states that are degenerate with them. Those within 0.3 eV can differ, since a flatter band nearby can outweigh that state.", "The rest of the states lies in shells that aren't named, such as most elements' outer s, or in no orbital, as between the atoms. Most metals' empty p shells aren't projected on, so their neighbours' counts and shares take in part of that weight.", "The d shell of U is wide enough to take in part of the neighbours' states, so its weight in the filled states can be too high.", "These states are calculated without spin–orbit coupling, which would split Tl 6p.", "The remaining notes are on the crystal's structure and ground state.", "The ground state's moments on uranium are the spins alone, without the orbital moments that spin–orbit coupling brings. The real moments on uranium, and their order, may be quite different, or they may vanish.", "In our tests on UO₂, CeO₂ and CeF₃, the gap in r²SCAN+U was about 1 to 3 eV too narrow (against the measured gaps in Chen and Kaltsoyannis, J. Phys. Chem. C 126, 11426, 2022; Lukens et al., Chemical Science, 2023; and Itoh et al., Journal of Luminescence, 2009).", "With spin–orbit coupling a gap in r²SCAN+U is usually too narrow, so it needn't be nearer the real one than the gap without.", "r²SCAN+U can choose the wrong magnetic order, or give one to a crystal that really has none."], "caution": "The crystal's structure or ground state is in some doubt; see the notes after the results.", "values": {"filled_shells": {"Tl 6s": {"electrons_per_atom": 2.0, "centre_eV": -5.29, "lower_mark_eV": -6.5, "upper_mark_eV": -2.8}, "Tl 6p": {"electrons_per_atom": 0.6, "centre_eV": null, "lower_mark_eV": null, "upper_mark_eV": -3.7}, "U 6d": {"electrons_per_atom": 1.7, "centre_eV": null, "lower_mark_eV": null, "upper_mark_eV": -3.8}, "U 5f": {"electrons_per_atom": 3.2, "centre_eV": -0.09, "lower_mark_eV": -2.2, "upper_mark_eV": 0.0}, "Cl 3p": {"electrons_per_atom": 5.5, "centre_eV": -4.11, "lower_mark_eV": -5.3, "upper_mark_eV": -3.2}}, "shares_within_0.3_eV_of_the_valence_band_top_percent": {"U 5f": 96, "Cl 3p": 4}, "shares_within_0.3_eV_of_the_conduction_band_bottom_percent": {"Tl 6p": 59, "U 6d": 17, "U 5f": 9, "Cl 3p": 7, "the rest": 9}, "shares_of_the_highest_filled_state_percent": {"U 5f": 95, "Cl 3p": 5}, "shares_of_the_lowest_empty_state_percent": {"Tl 6p": 56, "U 6d": 32, "Cl 3p": 3, "the rest": 9}, "other_spins_edge_below_the_valence_band_top_eV": 2.61, "other_spins_edge_above_the_conduction_band_bottom_eV": 0.11, "top_and_bottom_have_opposite_spins": false}, "structure": {"cell": {"a": 7.27, "b": 7.504, "c": 12.646, "beta": 124.64}, "sites": [["Li", "2a", 0, 0, 0], ["Tl", "4e", 0.2307, 0.0612, 0.7472], ["U", "2d", 0.5, 0, 0.5], ["Cl", "4e", 0.152, 0.2092, 0.4591], ["Cl", "4e", 0.2507, 0.6974, 0.459], ["Cl", "4e", 0.3225, 0.0145, 0.2407]], "relaxed_in": "r²SCAN+U (U = 1 eV on uranium)", "starting_structure": "a calculated one from the Alexandria database"}, "ground_state": {"method": "r²SCAN+U", "program": "dft", "energy_above_hull_meV_per_atom": 39, "magnetic_order": "ferromagnetic", "kind_of_order_is_decided_in_this_method": false}, "notes_on_the_results": {"notes": ["Part of Tl 6p lies far down, among the s bands, which pull its lower mark down to −16.2 eV, and can pull its centre too, which comes out at −6.09 eV, so neither is given as a value.", "Part of U 6d lies far down, among the s bands, which pull its lower mark down to −16.4 eV, and can pull its centre too, which comes out at −6.84 eV, so neither is given as a value.", "The remaining notes are on the crystal's structure and ground state.", "The magnetic order is undecided, since the lowest states are too close to rank with confidence. The spins lie 7.3 Å or more apart and hardly couple, so they would be paramagnetic at all but the lowest temperatures.", "The gap depends on the order: in r²SCAN+U and on the same k-points, another state, with opposed spins and no net moment, has a gap that is 0.05 eV wider.", "The electrons with a U may settle in several states, and this is the lowest that a search found in this cell."]}, "run_times": {"this_property": ["r²SCAN+U single point with density of states (20 atoms, 48 k-points, 384-point k-mesh for the density of states, spin-polarised): 3.1 min on 16 vCPUs (Intel Xeon)."]}}